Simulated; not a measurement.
{"formula": "Mg2Cu2AgZn5", "space_group": "P4/mbm", "property": "orbital make-up of the electronic states", "method": {"name": "r²SCAN, with Löwdin's projections of the states", "program": "our DFT code", "known_error": "In our tests on 61 crystals, our DFT code and VASP agreed within 0.05 eV on a centre and 1 point on a share nine times in ten, but another choice of orbitals often changes a share by 10 to 60% of itself, and typically moves a centre by 0.1 eV, or by 0.3 for an early metal's d and 0.7 for a metal's p."}, "notes": ["Our DFT code projects the states on free atoms' orbitals, made orthogonal by Löwdin's method, and our own script averages over energy, so counts and shares are approximate.", "A shell's centre is the mean energy of the middle 80% of its filled states, over all its element's atoms, and its marks are the means around their 10% and 90% points. Its count includes its share of the bonds, so a formally empty shell has one too.", "In our tests against measurement (in arXiv:1505.05245 and arXiv:2007.11150), r²SCAN put the d states of Zn and Cd 1.6 to 3.2 eV too high.", "Energies are from the Fermi level, and states are counted down to −12 eV, or −17 for Zn 3d. A shell may have gaps between its marks, so its centre is a mean and needn't be a level. Weight in a distant band can pull a mark far out, and the centre too.", "Densities of states are of both spins, and are converged to about 5%, except beside narrow peaks and in dips. Those at the Fermi level are averaged over about 0.1 eV, so beside a steep edge they take in its tail."], "caution": "Some of these results are doubtful; see the notes after them.", "values": {"filled_shells": {"Cu 3d": {"electrons_per_atom": 9.8, "centre_eV": -3.67, "lower_mark_eV": -4.4, "upper_mark_eV": -3.0}, "Ag 4d": {"electrons_per_atom": 9.9, "centre_eV": -5.34, "lower_mark_eV": -6.4, "upper_mark_eV": -4.5}, "Zn 3d": {"electrons_per_atom": 10.0, "centre_eV": -7.75, "lower_mark_eV": -8.2, "upper_mark_eV": -7.3}}, "states_at_the_fermi_level_per_eV_per_atom": 0.3, "mean_states_per_eV_per_atom_in_ranges_from_the_fermi_level": {"−1.5 to 0 eV": 0.29, "−0.3 to 0 eV": 0.3, "0 to 0.3 eV": 0.28, "0 to 1.5 eV": 0.25}, "shares_at_the_fermi_level_percent": {"Cu 3d": 4, "Ag 4d": 2, "Zn 3d": 1, "the rest": 93}, "states_at_the_fermi_level_per_eV_per_atom_of_its_element": {"Cu 3d": 0.053, "Ag 4d": 0.067, "Zn 3d": 0.007}}, "structure": {"cell": {"a": 8.707, "c": 4.009}, "sites": [["Mg", "4g", 0.1807, 0.6807, 0], ["Cu", "4g", 0.388, 0.888, 0], ["Ag", "2a", 0, 0, 0], ["Zn", "2c", 0, 0.5, 0.5], ["Zn", "8j", 0.071, 0.2081, 0.5]], "relaxed_in": "r²SCAN", "starting_structure": "a calculated one from the Alexandria database"}, "ground_state": {"method": "r²SCAN", "program": "our DFT code", "energy_above_hull_meV_per_atom": 76, "magnetic_order": "none"}, "notes_on_the_results": {"notes": ["Within 1.5 eV of the Fermi level the density of states, per eV and atom and averaged over about 0.1 eV, is highest (0.34) at −1.30 eV. Within 1.5 eV of the Fermi level it is lowest (0.21) at +1.20 eV.", "The rest of the states lies in shells that aren't named, such as most elements' outer s, or in no orbital, as between the atoms. At the Fermi level it is so large that the named shells are a poor description. Most metals' empty p shells aren't projected on, so their neighbours' counts and shares take in part of that weight."]}, "run_times": {"this_property": ["Our DFT code, r²SCAN single point with density of states (20 atoms, 144 k-points, 1,024-point k-mesh for the density of states): 91 s on 16 vCPUs (Intel Xeon)."]}}